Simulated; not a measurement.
{"formula": "PbTiO3", "space_group": "P4mm", "property": "a dopant's or impurity's charge states, levels and formation energy", "of": {"defect": "interstitial F"}, "series": ["Guests between the atoms in PbTiO3 (P4mm)", "F between the atoms in different crystals"], "results": {"r²SCAN": {"method": {"name": "r²SCAN supercell at one k-point, searched from several starting structures in PBEsol, corrected for its size, and set against HSE06's band edges, with the energies of the states that are stable or nearly so from a larger supercell of 115 atoms", "program": "VASP 6.6.1 for the supercells and the alignment of the band edges, and our DFT code for the host's permittivities, gap in HSE06 and competing phases, with our own scripts for the search, the relaxations and the size correction", "known_error": "As it's run here, against 10 measured levels of interstitials (all in Si or Ge), this method was 0.08 eV off on average, or 7% of the gap (18% at worst), where guessing mid-gap is 27% off. Any that it didn't find in the gap (2) count as at its edge. That passed our mark. The tests of the method as it's run here weren't blind: the calculation, and our rules for which values count, were refined after results on those cases had been seen, though nothing was fitted to them. Formation energies were checked only for 8 interstitial 3d metals in Si, and were 0.43 eV (16%) from measured ones on average, and mostly too low.", "formation_energies": "They are VASP's, all raised by 0.03 eV, which is our DFT code's difference from it on single points at a charge of −1, each with its own elements. That is because VASP's PAW files here are lighter."}, "values": {"host_band_gap_in_HSE06_eV": 3.06, "stable_charges": [1, -1], "further_charges_may_be_stable": true, "transition_levels": [{"charges": "+1/-1", "above_valence_band_eV": 0.8, "below_conduction_band_eV": 2.25}], "formation_energy_with_fermi_level_at_valence_band_top_eV": {"+1": 1.86, "-1": 3.47}, "formation_energy_with_fermi_level_in_mid_gap_eV": 1.94, "growth_for_these_energies": {"favours_the_defect": "most", "chemical_potentials_from_elements_at_0_K_eV": {"F": -3.05}, "in_equilibrium_with": ["O₂ gas at 1000 K and 1 bar", "solid PbF₂ from the Materials Project", "solid Pb₂Ti₄O₉F₂ from the Materials Project"]}}, "bader_charges": {"method": "Bader's partition of r²SCAN's density in our DFT code, on VASP's structures and spins, in units of e. They are usually much smaller than formal charges.", "by_the_cell's_charge": {"+3": {"guest": -0.76, "nearest_neighbours": [{"element": "Ti", "count": 1, "mean_charge": 2.39, "in_the_perfect_crystal": 2.28}]}, "+1": {"guest": -0.77, "nearest_neighbours": [{"element": "Ti", "count": 1, "mean_charge": 2.38, "in_the_perfect_crystal": 2.28}]}, "−1": {"guest": -0.79, "nearest_neighbours": [{"element": "Pb", "count": 2, "mean_charge": 1.44, "in_the_perfect_crystal": 1.43}, {"element": "Ti", "count": 2, "mean_charge": 2.3, "in_the_perfect_crystal": 2.28}, {"element": "O", "count": 3, "mean_charge": -1.19, "in_the_perfect_crystal": -1.21}]}}}, "second_code": {"method": "Our DFT code repeated the stable states in r²SCAN as single points on VASP's structures and spins, with its own PAW files and its own energies of the elements. It then searched each for a lower electronic state, with the spin free and the atoms held. The structures, the band edges, any change in a larger supercell and any hydrogen-like estimate are taken from the first calculation, so those aren't checked.", "levels_above_valence_band": {"(+1/−1)": {"VASP_eV": 0.8, "dft_eV": 0.8, "difference_as_percent_of_the_gap": 0.1}}, "formation_energy_from_the_elements_in_mid_gap": {"VASP_eV": -1.14, "dft_eV": -1.11, "difference_as_percent": 2.8}, "search_by_charge": {"+3": "It found no state more than 0.05 eV lower.", "+1": "It found no state more than 0.05 eV lower.", "−1": "It found no state more than 0.05 eV lower."}}}, "HSE06": {"method": {"name": "HSE06 supercell at one k-point, with the atoms relaxed from where r²SCAN left them after a search in PBEsol, and corrected for its size, with r²SCAN's changes of energy in a larger supercell of 115 atoms", "program": "Our DFT code, after the semilocal runs in VASP 6.6.1, with our own scripts for the search, the relaxations and the size correction", "known_error": "As it's run here, against 9 measured levels of interstitials (all in Si or Ge), this method was 0.13 eV off on average, or 12% of the gap (28% at worst), where guessing mid-gap is 26% off. Any that it didn't find in the gap (2) count as at its edge. That missed our pass mark, since it lacked over a fifth of the levels. It gave no value for 1 more. The tests of the method as it's run here weren't blind: the calculation, and our rules for which values count, were refined after results on those cases had been seen, though nothing was fitted to them."}, "values": {"host_band_gap_eV": 3.12, "stable_charges": null, "transition_levels": [{"charges": "+3/+1", "above_valence_band_eV": null, "below_conduction_band_eV": null}, {"charges": "+1/-1", "above_valence_band_eV": 0.96, "below_conduction_band_eV": 2.16}]}}, "DD-RSH-CAM": {"method": {"name": "DD-RSH-CAM supercell at one k-point, with the atoms relaxed from where r²SCAN left them after a search in PBEsol, and corrected for its size, with r²SCAN's changes of energy in a larger supercell of 115 atoms", "program": "Our DFT code, after the semilocal runs in VASP 6.6.1, with our own scripts for the search, the relaxations and the size correction", "known_error": "As it's run here, against 9 measured levels of interstitials (all in Si or Ge), this method was 0.23 eV off on average, or 20% of the gap (54% at worst), and mostly too high, where guessing mid-gap is 26% off. Any that it didn't find in the gap (2) count as at its edge. That missed our pass mark, since it lacked over a fifth of the levels. It gave no value for 1 more. The tests of the method as it's run here weren't blind: the calculation, and our rules for which values count, were refined after results on those cases had been seen, though nothing was fitted to them."}, "values": {"host_band_gap_eV": 3.86, "stable_charges": null, "transition_levels": [{"charges": "+3/+1", "above_valence_band_eV": null, "below_conduction_band_eV": null}, {"charges": "+1/-1", "above_valence_band_eV": 1.33, "below_conduction_band_eV": 2.53}]}}}, "agreement": "This defect has no settled list of stable charges in HSE06 or DD-RSH-CAM, so the functionals aren't compared on those, or on whether it has donor or acceptor levels. The one level that can be compared is (+1/−1): r²SCAN, HSE06 and DD-RSH-CAM put it 26%, 31% and 34% of the way up their gaps, and differ by 8% of the gap. Levels that aren't settled in HSE06 and DD-RSH-CAM are left out of this comparison, and may differ more. These results aren't independent: the hybrids start from r²SCAN's structures and spins, or from each other's, and try no other charge, and r²SCAN takes HSE06's band edges.", "formation_energy_from_the_elements_in_mid_gap": {"about": "The guest comes from its element at 0 K, and any atom that it replaces returns to its own, so no compound limits their chemical potentials. The Fermi level is in the middle of HSE06's gap, and each method has its own lowest charge there. The elements have r²SCAN's structures and magnetic orders in each method, but for weak moments and moves worth under 0.05 eV, and any change that r²SCAN found in a larger supercell is added in each. Unless it's noted otherwise, the r²SCAN and rev-vdW-DF2 values are VASP's, shifted by our DFT code's difference from it on single points in r²SCAN. The HSE06 value comes from the same code and supercells as its levels, with no dispersion forces. The rev-vdW-DF2 value comes from single points in VASP on r²SCAN's structures and spins, at each charge within 0.5 eV of the lowest in r²SCAN. HSE06's and rev-vdW-DF2's formation energies haven't been checked against measurements.", "r²SCAN": {"program": "VASP, shifted towards our DFT code", "charge": -1, "energy_eV": -1.11}, "HSE06": {"program": "our DFT code", "charge": -1, "energy_eV": -0.72, "by_charge_with_fermi_level_at_valence_band_top_eV": {"+1": -1.08, "−1": 0.84}}, "rev-vdW-DF2": {"program": "VASP, shifted towards our DFT code", "charge": -1, "energy_eV": -1.17}, "agreement": {"on_the_sign": "they agree", "spread_eV": 0.45, "spread_as_percent_of_the_mean_size": 45}}, "explaining_quantities": {"about": "These are for the first supercell, and the charges that came out stable, except those whose energy is only an estimate. Each functional relaxes from the last one's structure, and stops once it's predicted to gain under 8 meV more (16 in r²SCAN, after its first step), so distances may be a few hundredths of an Å off its own minimum, or still the last one's. One k-point can split bonds that should be equal, by as much as 6% for a soft centre in a narrow gap, and so a splitting of that size doesn't show a real distortion. A guest's move off its site may be false too. Orbitals are Kohn–Sham ones at the supercell's one k-point, which misses the band edges, and count from that functional's own valence-band top with no correction for the cell's charge, so they aren't transition levels. The nearest atoms needn't all be bonded.", "host_band_edges_on_r²SCAN's_structure_with_the_mean_potentials_aligned": {"r²SCAN": {"valence_band_top_eV": 0.0, "conduction_band_bottom_eV": 2.14}, "HSE06": {"valence_band_top_eV": -0.37, "conduction_band_bottom_eV": 2.69}}, "host_static_permittivity_in_r²SCAN_principal_values": [16.8, 52.2, 52.2], "r²SCAN": {"moments_and_shares": "within VASP's atomic spheres", "by_charge": {"+3": {"is_settled": false, "nearest_atoms_Å": {"Ti": [1.92], "O": [2.66, 2.76, 2.79]}, "largest_move_of_a_host_atom_Å": 2.5, "the_cell's_moment_μB": 0, "highest_filled_orbital": {"eV": -0.34, "percent_on_the_guest": 0}, "lowest_empty_orbital": {"eV": 0.76, "percent_on_the_guest": 0}}, "+1": {"nearest_atoms_Å": {"Ti": [1.91], "O": [2.55, 2.77, 2.81]}, "largest_move_of_a_host_atom_Å": 2.39, "the_cell's_moment_μB": 0, "highest_filled_orbital": {"eV": -0.45, "percent_on_the_guest": 0}, "lowest_empty_orbital": {"eV": 2.08, "percent_on_the_guest": 0}}, "-1": {"nearest_atoms_Å": {"Ti": [2.12, 2.17], "O": [2.19, 2.35, 2.37], "Pb": [2.4, 2.49]}, "largest_move_of_a_host_atom_Å": 0.57, "the_cell's_moment_μB": 0, "highest_filled_orbital": {"eV": -0.36, "percent_on_the_guest": 1}, "lowest_empty_orbital": {"eV": 2.1, "percent_on_the_guest": 0}}}}, "HSE06": {"moments_and_shares": "Hirshfeld's and Voronoi's, in our DFT code", "by_charge": {"+3": {"is_settled": false, "nearest_atoms_Å": {"Ti": [1.88], "O": [2.68, 2.74, 2.77]}, "largest_move_of_a_host_atom_Å": 2.52, "the_cell's_moment_μB": 0, "highest_filled_orbital": {"eV": -0.43, "percent_on_the_guest": 0}, "lowest_empty_orbital": {"eV": 1.58, "percent_on_the_guest": 0}}, "+1": {"is_settled": false, "nearest_atoms_Å": {"Ti": [1.87], "O": [2.59, 2.74, 2.79]}, "largest_move_of_a_host_atom_Å": 2.41, "the_cell's_moment_μB": 0, "highest_filled_orbital": {"eV": -0.53, "percent_on_the_guest": 1}, "lowest_empty_orbital": {"eV": 3.06, "percent_on_the_guest": 0}}, "-1": {"is_settled": false, "nearest_atoms_Å": {"Ti": [2.12, 2.17], "O": [2.17, 2.36, 2.37], "Pb": [2.41, 2.49]}, "largest_move_of_a_host_atom_Å": 0.56, "the_cell's_moment_μB": 0, "highest_filled_orbital": {"eV": -0.43, "percent_on_the_guest": 1}, "lowest_empty_orbital": {"eV": 3.1, "percent_on_the_guest": 0}}}}, "DD-RSH-CAM": {"moments_and_shares": "Hirshfeld's and Voronoi's, in our DFT code", "by_charge": {"+3": {"is_settled": false, "nearest_atoms_Å": {"Ti": [1.86], "O": [2.7, 2.73, 2.75]}, "largest_move_of_a_host_atom_Å": 2.52, "the_cell's_moment_μB": 0, "highest_filled_orbital": {"eV": -0.49, "percent_on_the_guest": 0}, "lowest_empty_orbital": {"eV": 2.18, "percent_on_the_guest": 0}}, "+1": {"is_settled": false, "nearest_atoms_Å": {"Ti": [1.85], "O": [2.61, 2.72, 2.77]}, "largest_move_of_a_host_atom_Å": 2.4, "the_cell's_moment_μB": 0, "highest_filled_orbital": {"eV": -0.53, "percent_on_the_guest": 1}, "lowest_empty_orbital": {"eV": 3.78, "percent_on_the_guest": 0}}, "-1": {"is_settled": false, "nearest_atoms_Å": {"Ti": [2.11, 2.17], "O": [2.16, 2.35, 2.37], "Pb": [2.42, 2.49]}, "largest_move_of_a_host_atom_Å": 0.54, "the_cell's_moment_μB": 0, "highest_filled_orbital": {"eV": -0.44, "percent_on_the_guest": 1}, "lowest_empty_orbital": {"eV": 3.83, "percent_on_the_guest": 0}}}}}, "structure": {"host": {"relaxed_in": "r²SCAN", "relaxed_by": "our DFT code", "cell": {"a": 3.842, "c": 4.483}, "sites": [["Pb", "1a", 0, 0, 0], ["Ti", "1b", 0.5, 0.5, 0.4515], ["O", "1b", 0.5, 0.5, 0.8398], ["O", "2c", 0.5, 0, 0.3487]], "starting_structure": "a measured one from the Crystallography Open Database"}, "defect_in_r²SCAN": {"supercell_vectors_Å": [[7.685, -3.842, 4.483], [3.842, 7.685, -4.483], [-3.842, 7.685, 4.483]], "the_16_nearest_atoms_from_the_guest_by_charge_Å": {"+3, not settled": [["Ti", -0.11, -0.03, -1.92], ["O", -1.84, -0.04, 1.92], ["O", 1.86, -0.07, -2.04], ["O", -0.05, 1.89, -2.05], ["Pb", 1.88, 1.91, 0.86], ["O", -2.0, -0.03, -1.98], ["Pb", 1.93, -1.96, 0.62], ["Ti", 0.09, -0.14, 2.85], ["O", -0.09, -2.02, -2.02], ["O", 1.89, -0.07, 2.24], ["Pb", -2.04, 2.0, 0.69], ["O", -0.04, -1.94, 2.22], ["Pb", -1.99, -2.13, 0.72], ["O", 0.04, 1.81, 2.49], ["O", -0.03, 3.78, 0.17], ["O", 3.84, -0.03, 0.13]], "+1": [["Ti", -0.03, -0.03, -1.91], ["O", -1.67, -0.03, 1.93], ["O", 1.9, -0.02, -2.02], ["O", -0.02, 1.92, -2.05], ["O", 0.0, -1.97, -2.01], ["O", -1.93, -0.02, -2.05], ["Pb", 1.92, -1.97, 0.88], ["Pb", 1.94, 1.94, 0.92], ["Pb", -1.98, 2.01, 0.75], ["Pb", -1.98, -2.07, 0.74], ["Ti", 0.08, -0.05, 3.03], ["O", 1.92, -0.04, 2.46], ["O", 0.02, -1.94, 2.51], ["O", 0.04, 1.87, 2.58], ["O", 0.04, 3.82, 0.18], ["O", 3.85, 0.0, 0.2]], "-1": [["Ti", 0.1, 1.8, -1.12], ["Ti", 0.1, -1.85, -1.14], ["O", 0.13, -0.01, -2.19], ["O", 0.11, 2.27, 0.63], ["O", 0.14, -2.28, 0.6], ["Pb", -1.97, -0.04, 1.38], ["Pb", 2.1, -0.07, 1.32], ["O", 0.08, -0.03, 2.86], ["O", -1.8, 1.83, -1.6], ["O", -1.8, -1.88, -1.62], ["O", 2.0, 1.85, -1.57], ["O", 2.01, -1.87, -1.6], ["Pb", -1.81, -0.02, -3.32], ["Ti", 0.09, 1.9, 3.28], ["Ti", 0.1, -1.94, 3.34], ["Pb", 2.04, 0.0, -3.33]]}}}, "notes": {"on all the methods": ["Charges from +3 to −1 were calculated, in a supercell of 60 atoms whose images lie 9.7 Å apart. There, at one mean-value k-point, away from Γ, VASP relaxed 97 defect structures with PBEsol, and then, with r²SCAN, the best at each charge that the defect held. A relaxation stops, often at its first step in the second functional, once it is predicted to gain under 4 meV more in the first or 8 meV in the second (16 after its first step), and that gain is counted. One that runs out of steps may have up to 50 meV left. The size correction (after Kumagai and Oba) uses a static permittivity of 17 to 52 by axis. Of the structures in PBEsol, 60 began from random places, at charges of +3, +2, +1, 0 and −1, and seven of these came to no usable end. Where PBEsol left other forms near the best there, the lowest few were relaxed in r²SCAN too. Last, ten in PBEsol began from the best structure of a nearby charge, which led to a lower state at a charge of +3. That stage, with its finds carried to nearby charges, lowered the first supercell's own state by 0.22 eV at +3.", "Only its likeliest places and some random ones were calculated, so a lower one may have been missed.", "A guest that takes a host atom's site, and leaves that atom between the others, can count as this defect too, but the search often misses such forms. The values aren't compared with those of the two as separate defects, which may cost less.", "At a charge of +3 and +1 it has in effect taken one O's site in the first supercell, so the atom without a site is the host's.", "Only the nearest neighbours are listed, so longer bonds may be left out.", "Every value leaves out spin–orbit coupling, which in r²SCAN narrows the host's gap by 0.02 eV (1%).", "The host was relaxed with its symmetry kept. On a coarser k-mesh that both codes took, VASP's gap with the supercell's PAW files differs from our DFT code's in HSE06 by −0.065 eV (−2.1%), and in DD-RSH-CAM by −0.062 eV (−1.7%). The conduction-band bottom is set by our DFT code's gap, so depths below it from VASP's cells would change by as much against VASP's own.", "DD-RSH-CAM's share of exact exchange comes from the electronic permittivity in r²SCAN, and wasn't made self-consistent. Fitted to the screening in the random-phase approximation on r²SCAN's bands, its inverse range is 1.40 Å⁻¹.", "The search can still miss a lower structure. In 91 settled defects of a random sample, twelve further random starting structures at each charge that they held lowered the least energy at some Fermi level by over 0.1 eV in 11, in r²SCAN's first supercell. The median of those falls was 0.4 eV (17% of the gap), and the largest 1.9 eV. Counting unstable charges too, 27 of 424 states fell by over 0.1 eV. This record's values include no such further random structures.", "At a charge of +3, the search's last stage replaced its earlier state, for a gain of under 0.5 eV. That earlier state could still be the lower in a larger supercell or a hybrid.", "To scale any error here, 0.1 eV is 3.3% of this crystal's gap in HSE06. The tests and other runs of ours that the methods' notes cite mostly used earlier builds of the programs."], "on r²SCAN": ["Aligned by the mean electrostatic potential, HSE06's valence-band top lies 0.37 eV below r²SCAN's, and its conduction-band bottom 0.55 eV above r²SCAN's, whose gap is 2.14 eV with the supercell's settings. Unless it is said below, a deep level stays put while those edges move, so its depth changes by that edge's shift.", "With r²SCAN, VASP also relaxed the states that are stable or nearly so in a larger supercell, of 115 atoms whose images lie 12.2 Å apart, and corrected them likewise. That changed their energies by +0.08 eV at +3, −0.04 eV at +1, −0.01 eV at 0, −0.06 eV at 0 with the hole trapped and −0.05 eV at −1. One more state was run in that cell, but at a charge of +2, a carrier that was held in the first cell didn't stay localised there by our test, which can be too strict, so its energy is less sure. The results include those changes, while the structures and the relaxation that follows a capture are the first cell's. Any other charge takes the change of the nearest one that was repeated without a trapped carrier. Counting from the valence-band top, the first cell alone gave (+3/+1) at 0.17 eV; (+1/−1) at 0.81 eV. Not all of that is settled.", "The level (+1/−1) takes more than one electron at once (negative U), and there the charge 0 lies 0.33 eV higher with its hole self-trapped (and its self-interaction taken out).", "At a charge of −1, it has 2 Ti at 2.12 to 2.17 Å, 3 O at 2.19 to 2.37 Å and 2 Pb at 2.40 to 2.49 Å. At a charge of +1, it has 1 Ti at 1.91 Å, and one O atom has moved 2.4 Å away from it, and two O have formed a bond of 1.46 Å. At a charge of +3, it has 1 Ti at 1.92 Å, and one O atom has moved 2.5 Å away from it, and two O have formed a bond of 1.46 Å.", "From its element at 0 K, whatever else that would form, it costs 3.05 eV less.", "The following capture's numbers are only for information, and aren't settled, since one of its two states is never stable. At a charge of 0 the defect can capture an electron from the conduction-band bottom, which frees 2.59 eV. The atoms then move, by 9.5 amu^½ Å in mass-weighted distance, and give 1.50 eV to phonons, so the emission peaks at 1.08 eV. Of that relaxation, 0.28 eV is the correction for the cell's size, mostly for the ions' polarisation beyond it. The motion and its forces are only those within the cell. By the forces that set off that motion, the phonons' mean energy is 47 meV, and so the Huang–Rhys factor is 32. That makes the band 0.63 eV wide at half its height in the cold, and 0.74 eV at 300 K. The two states' parabolas cross 0.20 eV up, which is the classical barrier to capture without light. Any error in HSE06's gap passes into these energies. This capture is at the level (0/−1), 0.47 eV above the valence-band top and 2.59 eV below the conduction-band bottom. That isn't among the levels above, since the state at a charge of 0 misses being stable by 0.33 eV where it comes nearest. In that state the hole traps itself. 56% of its orbital is on one O, with 22% on another O and 7% on one F nearby. The first O's 2 bonds to Ti, of 1.80 to 2.68 Å, lengthen by between 0.05 and 0.88 Å, and its 2 bonds to Pb, of 2.48 to 2.57 Å, shorten by between 0.04 and 0.11 Å. The O moves 1.02 Å relative to those neighbours.", "The search stops at a charge of +3, though the defect may have more electrons to lose. So a level may be missing, and the formation energy too high where the Fermi level is low.", "At a charge of +3, but for the move of the valence-band top to HSE06's, holes are bound hardly more deeply than in the perfect crystal, if at all, and may lie on the host. So that charge isn't counted. Whether a charge more positive than +1 is stable isn't known, since that turns on an energy that this method can't give.", "These numbers aren't settled, and are only for information. With the Fermi level at the valence-band top, the formation energy came out at 1.64 eV at a charge of +3 and 1.94 eV at +2. Counted from the valence-band top, the runs put the level (+3/+1) at 0.11 eV.", "With the Fermi level at the valence-band top, the formation energy is 3.00 eV at a charge of 0. By these runs that charge is never stable.", "F₂ and O₂ are taken as no richer than at 1000 K and 1 bar, and all else is at 0 K.", "In such a compound of Pb and Ti, HSE06's gap may be too wide as well as too narrow, and the levels' depths err with it. The edges' error also passes into the formation energies of charged states, and of those with a shallow or localised carrier.", "The chemical potentials rest on energies at 0 K in r²SCAN, by our DFT code, of the elements, the host and any competing phases, each relaxed within its symmetry and searched for lower magnetic states in small cells. Those phases were picked from lists of known and predicted crystals by earlier calculations and learned potentials' estimates, so one may have been missed. Unmeasured cells that seem to be only the host with a little of the guest weren't counted.", "Between the charges +3 and +1 this F's Bader charge changes by only 0.01 e, so the carriers that make that difference probably lie mostly on the host's atoms.", "Between the charges +1 and −1 this F's Bader charge changes by only 0.02 e, so the carriers that make that difference probably lie mostly on the host's atoms."], "on HSE06": ["Our DFT code then relaxed the perfect cell and six of the defect's structures in HSE06, on the same lattice. The perfect cell's atoms moved by up to 0.04 Å, which gained 0.22 eV, and the defect's structures were given the same moves beforehand. The valence-band top and the gap of 3.12 eV are HSE06's by our DFT code for the crystal's own cell, whose atoms were relaxed likewise, but on a k-mesh and with its symmetry kept. That widened the gap by 0.06 eV.", "The study in r²SCAN has these doubts. At a charge of +3, but for the move of the valence-band top to HSE06's, holes are bound hardly more deeply than in the perfect crystal, if at all, and may lie on the host. So that charge isn't counted. Whether a charge more positive than +1 is stable isn't known, since that turns on an energy that this method can't give. The hybrid started only from its structures, so a level beside a charge of +3 isn't settled here either.", "At each structure's end our DFT code searched for a lower electronic state, with the net spin free. The atoms were held in that search, so it can miss a state that is lower only once they have moved. For the states that count it found none more than 0.03 eV lower.", "With r²SCAN, VASP also relaxed the states that are stable or nearly so in a larger supercell, of 115 atoms whose images lie 12.2 Å apart, and corrected them likewise. That changed their energies by +0.08 eV at +3, −0.04 eV at +1, −0.06 eV at 0 and −0.05 eV at −1. One more state was run in that cell, but at a charge of +2, a carrier that was held in the first cell didn't stay localised there by our test, which can be too strict, so its energy is less sure. HSE06 wasn't run in that cell, and its energies at those charges are given the same changes. Any other charge takes the change of the nearest one that was repeated without a trapped carrier. Where its own hole is spread and not trapped, that state takes the change of the one without it.", "As the Fermi level rises through the gap, the defect's charge seems to go from +3 to +1, then −1. (+3/+1) isn't settled, and came out 0.07 eV above the valence-band top and 3.04 eV below the conduction-band bottom. It takes more than one electron at once (negative U), and there the charge +2 lies 0.12 eV higher. (+1/−1) lies 0.96 eV above the valence-band top and 2.16 eV below the conduction-band bottom. It takes more than one electron at once (negative U), and there the charge 0 lies 0.50 eV higher.", "Counting from the valence-band top, the study from r²SCAN's energies, in HSE06's gap of 3.06 eV on r²SCAN's structure, has (+3/+1) at 0.11 eV; (+1/−1) at 0.80 eV. Not all of that study's levels are settled.", "At a charge of −1, it has 2 Ti at 2.12 to 2.17 Å, 3 O at 2.17 to 2.37 Å and 2 Pb at 2.41 to 2.49 Å. At a charge of +1, it has 1 Ti at 1.87 Å, and one O atom has moved 2.4 Å away from it, and two O have formed a bond of 1.42 Å. At a charge of +3, it has 1 Ti at 1.88 Å, and one O atom has moved 2.5 Å away from it, and two O have formed a bond of 1.44 Å.", "The defect's own relaxation in HSE06 gained 0.13 eV at +3, 0.20 eV at +2, 0.08 eV at +1, 0.04 eV at 0 and 0.02 eV at −1.", "The following capture's numbers are only for information, and aren't settled, since one of its two states isn't counted as stable. At a charge of 0 the defect can capture an electron from the conduction-band bottom, which frees 2.66 eV. Its luminescence isn't settled, since in one parabola the forces would account for under half of the relaxation within the cell (as where a bond forms or breaks, or more rarely where one k-point sets the two states' unlike orientations apart in energy), so these numbers are only for information. The atoms then move, by 9.0 amu^½ Å in mass-weighted distance, and give 1.29 eV to phonons, so the emission peaks at 1.37 eV. Of that relaxation, 0.28 eV is the correction for the cell's size, mostly for the ions' polarisation beyond it. The motion and its forces are only those within the cell. Any error in HSE06's gap passes into these energies. So this capture's relaxation probably includes a step from one well to another, which one pair of parabolas doesn't describe, and no phonon energy, Huang–Rhys factor, barrier or width is given. This capture is at the level (0/−1), 0.46 eV above the valence-band top and 2.66 eV below the conduction-band bottom. That isn't among the levels above, since the state at a charge of 0 misses being stable by 0.50 eV where it comes nearest. In that state, with one unpaired electron and 45% of the atoms' spin on one Pb and one F, it has 1 Pb at 2.11 Å, 1 Ti at 2.18 Å and 3 O at 2.29 to 2.49 Å.", "That near the valence-band top, and at so high a charge, (+3/+1) may not lie in the gap at all, given the error of the correction for the cell's size. The search stops at a charge of +3, though the defect may have more electrons to lose. So a level may be missing where the Fermi level is low.", "In such a compound of Pb and Ti, HSE06's gap may be too wide as well as too narrow, and the levels' depths err with it."], "on DD-RSH-CAM": ["Our DFT code then relaxed the perfect cell and six of the defect's structures in DD-RSH-CAM, on the same lattice. The perfect cell's atoms moved by up to 0.05 Å, which gained 0.43 eV, and the defect's structures were given the same moves beforehand. The valence-band top and the gap of 3.86 eV are DD-RSH-CAM's by our DFT code for the crystal's own cell, whose atoms were relaxed likewise, but on a k-mesh and with its symmetry kept. That widened the gap by 0.10 eV. DD-RSH-CAM's share of exact exchange falls from 100% at short range to 17% at long range, which is the inverse of the crystal's electronic permittivity, and is half way between at 0.3 Å. Where a band edge is made of d levels whose shell isn't full, DD-RSH-CAM's gap can be far too wide: by 1 to 3 eV in the monoxides from MnO to NiO (Liu et al., 2020, J. Phys.: Condens. Matter 32, 015502). In our tests it is 0.7 eV too wide in TiO₂, whose shell is empty, and in LiCoO₂, whose cobalt has no moment, it is 6.5 eV where HSE06 gives 4.2.", "The study in r²SCAN has these doubts. At a charge of +3, but for the move of the valence-band top to HSE06's, holes are bound hardly more deeply than in the perfect crystal, if at all, and may lie on the host. So that charge isn't counted. Whether a charge more positive than +1 is stable isn't known, since that turns on an energy that this method can't give. The hybrid started only from its structures, so a level beside a charge of +3 isn't settled here either.", "At each structure's end our DFT code searched for a lower electronic state, with the net spin free. The atoms were held in that search, so it can miss a state that is lower only once they have moved. For the states that count it found none more than 0.03 eV lower.", "With r²SCAN, VASP also relaxed the states that are stable or nearly so in a larger supercell, of 115 atoms whose images lie 12.2 Å apart, and corrected them likewise. That changed their energies by +0.08 eV at +3, −0.04 eV at +1, −0.06 eV at 0 and −0.05 eV at −1. One more state was run in that cell, but at a charge of +2, a carrier that was held in the first cell didn't stay localised there by our test, which can be too strict, so its energy is less sure. DD-RSH-CAM wasn't run in that cell, and its energies at those charges are given the same changes. Any other charge takes the change of the nearest one that was repeated without a trapped carrier. Where its own hole is spread and not trapped, that state takes the change of the one without it.", "As the Fermi level rises through the gap, the defect's charge seems to go from +3 to +1, then −1. (+3/+1) isn't settled, and came out 0.35 eV above the valence-band top and 3.51 eV below the conduction-band bottom. It takes more than one electron at once, but there the charge +2 lies 0.04 eV higher, so near that a negative U isn't shown. (+1/−1) lies 1.33 eV above the valence-band top and 2.53 eV below the conduction-band bottom. It takes more than one electron at once (negative U), and there the charge 0 lies 0.53 eV higher.", "Counting from the valence-band top, the study from r²SCAN's energies, in HSE06's gap of 3.1 eV, has (+3/+1) at 0.11 eV; (+1/−1) at 0.80 eV. That puts (+3/+1) 2.95 eV and (+1/−1) 2.25 eV below HSE06's conduction-band bottom. Not all of that study's levels are settled.", "At a charge of −1, it has 2 Ti at 2.11 to 2.17 Å, 3 O at 2.16 to 2.37 Å and 2 Pb at 2.42 to 2.49 Å. At a charge of +1, it has 1 Ti at 1.85 Å, and one O atom has moved 2.4 Å away from it, and two O have formed a bond of 1.41 Å. At a charge of +3, it has 1 Ti at 1.86 Å, and one O atom has moved 2.5 Å away from it, and two O have formed a bond of 1.42 Å.", "The defect's own relaxation in DD-RSH-CAM gained 0.25 eV at +3, 0.38 eV at +2, 0.17 eV at +1, 0.05 eV at 0 and 0.04 eV at −1.", "The search stops at a charge of +3, though the defect may have more electrons to lose. So a level may be missing where the Fermi level is low."]}, "run_times": ["HSE06 single point, with a search for lower states, in our DFT code, 2 runs (60 to 61 atoms): 120 to 268 s each on 8 vCPUs (AMD EPYC).", "HSE06 relaxation, with a search for lower states, in our DFT code, 8 runs (60 to 61 atoms): 445 to 1,874 s each on 8 vCPUs (AMD EPYC, Intel Xeon).", "HSE06 band edges of the host in our DFT code (5 atoms): 8 s on 16 vCPUs (AMD EPYC).", "HSE06 relaxation of the host's own cell in our DFT code (5 atoms): 46 s on 8 vCPUs (Intel Xeon).", "HSE06 band edges of the host in our DFT code (5 atoms): 23 s on 8 vCPUs (Intel Xeon).", "DD-RSH-CAM single point, with a search for lower states, in our DFT code (60 atoms): 494 s on 8 vCPUs (AMD EPYC).", "DD-RSH-CAM relaxation, with a search for lower states, in our DFT code, 7 runs (60 to 61 atoms): 577 to 4,558 s each on 8 vCPUs (AMD EPYC, Intel Xeon).", "DD-RSH-CAM band edges of the host in our DFT code (5 atoms): 13 s on 16 vCPUs (AMD EPYC).", "DD-RSH-CAM relaxation of the host's own cell in our DFT code (5 atoms): 74 s on 8 vCPUs (Intel Xeon).", "DD-RSH-CAM band edges of the host in our DFT code (5 atoms): 29 s on 8 vCPUs (AMD EPYC).", "HSE06 single point of a reference in our DFT code (2 atoms): 5 s on 8 vCPUs (AMD EPYC).", "r²SCAN single point, with a search for lower states, in our DFT code, 4 runs (60 to 61 atoms): 49 to 113 s each on 8 vCPUs (AMD EPYC, Intel Xeon).", "r²SCAN single point of a reference in our DFT code (2 atoms): 5 s on 8 vCPUs (AMD EPYC)."]}